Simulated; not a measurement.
{"formula": "C6H4CuN6O4", "space_group": "C2/m", "property": "infrared spectrum", "method": {"name": "r²SCAN+rVV10, from the harmonic vibrations at Γ and the Born charges, with those charges from Berry phases, and with the electronic permittivity in HSE06", "program": "dft", "known_error": "In our tests of r²SCAN on 200 measured infrared and Raman lines of 41 crystals, half of the frequencies were within 1.6% and nine in ten within 7%, soft ones worst, but no intensity was compared with a measurement; none of those tests was on a magnet."}, "notes": ["In our tests HSE06's electronic permittivity was 5% below the measured one in MnO, and 7 to 25% below PBEsol+U's in four oxides.", "By symmetry, the optical modes are 32Ag + 28Bg, seen in Raman spectra alone; and 30Au + 33Bu, seen in infrared spectra alone.", "Only a few kinds of bond are examined in naming a mode's motion, so it may also stretch others.", "The lines are at their harmonic, transverse frequencies, and a negative one is imaginary. Stability away from Γ wasn't calculated. Intensities are areas, averaged over directions and for a mole of the formula as it's written. A relative one has the largest as 100, and is null where symmetry forbids the line. Brackets give the direction of the field that is absorbed. Only the main shares of the kinetic energy are given.", "Harmonic stretches of bonds to H lie several per cent above the real ones.", "The remaining notes are on the crystal's structure and ground state.", "Without a U, the gap in r²SCAN+rVV10 of a compound with moments on an open d shell can be several times too narrow.", "r²SCAN+rVV10 can choose the wrong magnetic order, or give one to a crystal that really has none."], "caution": "Some of these results are doubtful; see the notes after them.", "values": {"infrared_active_lines": 63, "strongest_line_cm-1": 1301, "its_intensity_km_per_mol": 1006, "total_intensity_km_per_mol": 5712, "highest_polar_longitudinal_frequency_cm-1": 3276, "lines": [{"frequency_cm-1": -12, "symmetry": "Au (∥ b)", "relative_intensity": 0, "raman_active": false, "kinetic_energy": "O 53%, N 19%"}, {"frequency_cm-1": 50, "symmetry": "Bg", "relative_intensity": null, "raman_active": true, "kinetic_energy": "O 77%, N 15%"}, {"frequency_cm-1": 62, "symmetry": "Bg", "relative_intensity": null, "raman_active": true, "kinetic_energy": "O 84%", "motion": "turns C₃H₂O₂N₃ groups"}, {"frequency_cm-1": 62, "symmetry": "Bu (⊥ b)", "relative_intensity": 0, "raman_active": false, "kinetic_energy": "O 58%, N 22%"}, {"frequency_cm-1": 71, "symmetry": "Ag", "relative_intensity": null, "raman_active": true, "kinetic_energy": "O 69%, N 21%", "motion": "shifts C₃H₂O₂N₃ groups"}, {"frequency_cm-1": 73, "symmetry": "Au (∥ b)", "relative_intensity": 0, "raman_active": false, "kinetic_energy": "O 89%", "motion": "turns C₃H₂O₂N₃ groups"}, {"frequency_cm-1": 87, "symmetry": "Au (∥ b)", "relative_intensity": 0, "raman_active": false, "kinetic_energy": "O 38%, Cu 32%, N 15%"}, {"frequency_cm-1": 98, "symmetry": "Bg", "relative_intensity": null, "raman_active": true, "kinetic_energy": "O 67%, N 20%"}, {"frequency_cm-1": 102, "symmetry": "Ag", "relative_intensity": null, "raman_active": true, "kinetic_energy": "N 43%, O 30%, C 25%", "motion": "turns C₃H₂O₂N₃ groups"}, {"frequency_cm-1": 109, "symmetry": "Bu (⊥ b)", "relative_intensity": 1, "raman_active": false, "kinetic_energy": "O 42%, N 22%, C 20%", "motion": "shifts C₃H₂O₂N₃ groups"}, {"frequency_cm-1": 118, "symmetry": "Au (∥ b)", "relative_intensity": 0, "raman_active": false, "kinetic_energy": "O 60%, C 19%", "motion": "turns C₃H₂O₂N₃ groups"}, {"frequency_cm-1": 122, "symmetry": "Ag", "relative_intensity": null, "raman_active": true, "kinetic_energy": "O 47%, C 26%, N 26%", "motion": "shifts C₃H₂O₂N₃ groups"}, {"frequency_cm-1": 126, "symmetry": "Bg", "relative_intensity": null, "raman_active": true, "kinetic_energy": "O 35%, C 35%, N 19%", "motion": "bends C₃H₂O₂N₃ groups"}, {"frequency_cm-1": 137, "symmetry": "Bg", "relative_intensity": null, "raman_active": true, "kinetic_energy": "O 44%, C 30%, N 22%"}, {"frequency_cm-1": 141, "symmetry": "Au (∥ b)", "relative_intensity": 0, "raman_active": false, "kinetic_energy": "O 33%, C 31%, N 19%", "motion": "bends C₃H₂O₂N₃ groups"}, {"frequency_cm-1": 155, "symmetry": "Ag", "relative_intensity": null, "raman_active": true, "kinetic_energy": "O 36%, N 35%, C 28%", "motion": "shifts C₃H₂O₂N₃ groups"}, {"frequency_cm-1": 159, "symmetry": "Au (∥ b)", "relative_intensity": 0, "raman_active": false, "kinetic_energy": "O 43%, Cu 38%"}, {"frequency_cm-1": 160, "symmetry": "Bu (⊥ b)", "relative_intensity": 0, "raman_active": false, "kinetic_energy": "C 46%, N 33%, O 17%"}, {"frequency_cm-1": 164, "symmetry": "Ag", "relative_intensity": null, "raman_active": true, "kinetic_energy": "N 38%, C 37%, O 23%", "motion": "shifts C₃H₂O₂N₃ groups"}, {"frequency_cm-1": 166, "symmetry": "Bg", "relative_intensity": null, "raman_active": true, "kinetic_energy": "O 53%, C 24%, N 21%", "motion": "turns C₃H₂O₂N₃ groups"}, {"frequency_cm-1": 174, "symmetry": "Bu (⊥ b)", "relative_intensity": 0, "raman_active": false, "kinetic_energy": "C 43%, O 29%"}, {"frequency_cm-1": 185, "symmetry": "Au (∥ b)", "relative_intensity": 0, "raman_active": false, "kinetic_energy": "O 32%, C 29%, Cu 22%", "motion": "bends C₃H₂O₂N₃ groups"}, {"frequency_cm-1": 186, "symmetry": "Bu (⊥ b)", "relative_intensity": 2, "raman_active": false, "kinetic_energy": "Cu 62%"}, {"frequency_cm-1": 202, "symmetry": "Ag", "relative_intensity": null, "raman_active": true, "kinetic_energy": "C 56%, N 24%, O 19%", "motion": "shifts C₃H₂O₂N₃ groups"}, {"frequency_cm-1": 217, "symmetry": "Bg", "relative_intensity": null, "raman_active": true, "kinetic_energy": "C 50%, N 24%, O 21%"}, {"frequency_cm-1": 220, "symmetry": "Au (∥ b)", "relative_intensity": 0, "raman_active": false, "kinetic_energy": "C 45%, O 22%, N 17%", "motion": "bends C₃H₂O₂N₃ groups"}, {"frequency_cm-1": 232, "symmetry": "Bg", "relative_intensity": null, "raman_active": true, "kinetic_energy": "C 48%, N 23%, O 17%", "motion": "bends C₃H₂O₂N₃ groups"}, {"frequency_cm-1": 249, "symmetry": "Bu (⊥ b)", "relative_intensity": 0, "raman_active": false, "kinetic_energy": "N 35%, C 33%, O 17%", "motion": "bends C₃H₂O₂N₃ groups"}, {"frequency_cm-1": 256, "symmetry": "Au (∥ b)", "relative_intensity": 2, "raman_active": false, "kinetic_energy": "Cu 52%, O 21%, C 21%"}, {"frequency_cm-1": 257, "symmetry": "Ag", "relative_intensity": null, "raman_active": true, "kinetic_energy": "C 47%, N 41%", "motion": "bends C₃H₂O₂N₃ groups"}, {"frequency_cm-1": 263, "symmetry": "Au (∥ b)", "relative_intensity": 0, "raman_active": false, "kinetic_energy": "Cu 64%, N 17%"}, {"frequency_cm-1": 272, "symmetry": "Bu (⊥ b)", "relative_intensity": 4, "raman_active": false, "kinetic_energy": "Cu 65%, O 17%"}, {"frequency_cm-1": 282, "symmetry": "Bg", "relative_intensity": null, "raman_active": true, "kinetic_energy": "N 36%, O 30%, C 26%", "motion": "bends C₃H₂O₂N₃ groups"}, {"frequency_cm-1": 287, "symmetry": "Ag", "relative_intensity": null, "raman_active": true, "kinetic_energy": "N 67%, C 24%", "motion": "bends C₃H₂O₂N₃ groups"}, {"frequency_cm-1": 301, "symmetry": "Bu (⊥ b)", "relative_intensity": 6, "raman_active": false, "kinetic_energy": "N 64%, C 22%", "motion": "bends C₃H₂O₂N₃ groups"}, {"frequency_cm-1": 311, "symmetry": "Bu (⊥ b)", "relative_intensity": 6, "raman_active": false, "kinetic_energy": "Cu 51%, N 27%, O 16%"}, {"frequency_cm-1": 330, "symmetry": "Au (∥ b)", "relative_intensity": 0, "raman_active": false, "kinetic_energy": "N 45%, C 20%, O 18%", "motion": "bends C₃H₂O₂N₃ groups"}, {"frequency_cm-1": 333, "symmetry": "Bg", "relative_intensity": null, "raman_active": true, "kinetic_energy": "N 53%, C 24%, O 16%", "motion": "bends C₃H₂O₂N₃ groups"}, {"frequency_cm-1": 348, "symmetry": "Au (∥ b)", "relative_intensity": 6, "raman_active": false, "kinetic_energy": "N 41%, Cu 22%, C 19%"}, {"frequency_cm-1": 475, "symmetry": "Ag", "relative_intensity": null, "raman_active": true, "kinetic_energy": "O 45%, N 32%, C 20%", "motion": "bends C₃H₂O₂N₃ groups"}, {"frequency_cm-1": 492, "symmetry": "Bu (⊥ b)", "relative_intensity": 0, "raman_active": false, "kinetic_energy": "O 36%, N 31%, C 24%", "motion": "bends C₃H₂O₂N₃ groups"}, {"frequency_cm-1": 495, "symmetry": "Ag", "relative_intensity": null, "raman_active": true, "kinetic_energy": "O 40%, N 32%, C 24%", "motion": "bends C₃H₂O₂N₃ groups"}, {"frequency_cm-1": 498, "symmetry": "Bu (⊥ b)", "relative_intensity": 0, "raman_active": false, "kinetic_energy": "O 39%, N 31%, C 22%", "motion": "bends C₃H₂O₂N₃ groups"}, {"frequency_cm-1": 568, "symmetry": "Bg", "relative_intensity": null, "raman_active": true, "kinetic_energy": "O 43%, C 34%, N 15%", "motion": "bends C₃H₂O₂N₃ groups"}, {"frequency_cm-1": 570, "symmetry": "Bg", "relative_intensity": null, "raman_active": true, "kinetic_energy": "O 44%, C 33%, N 16%", "motion": "bends C₃H₂O₂N₃ groups"}, {"frequency_cm-1": 570, "symmetry": "Au (∥ b)", "relative_intensity": 2, "raman_active": false, "kinetic_energy": "O 43%, C 34%, N 15%", "motion": "bends C₃H₂O₂N₃ groups"}, {"frequency_cm-1": 572, "symmetry": "Au (∥ b)", "relative_intensity": 0, "raman_active": false, "kinetic_energy": "O 43%, C 34%, N 15%", "motion": "bends C₃H₂O₂N₃ groups"}, {"frequency_cm-1": 611, "symmetry": "Bu (⊥ b)", "relative_intensity": 5, "raman_active": false, "kinetic_energy": "C 55%, H 26%, N 17%", "motion": "bends C₃H₂O₂N₃ groups"}, {"frequency_cm-1": 611, "symmetry": "Ag", "relative_intensity": null, "raman_active": true, "kinetic_energy": "C 57%, H 26%, N 16%", "motion": "bends C₃H₂O₂N₃ groups"}, {"frequency_cm-1": 622, "symmetry": "Bu (⊥ b)", "relative_intensity": 4, "raman_active": false, "kinetic_energy": "C 59%, H 23%, N 16%", "motion": "bends C₃H₂O₂N₃ groups"}, {"frequency_cm-1": 632, "symmetry": "Ag", "relative_intensity": null, "raman_active": true, "kinetic_energy": "C 60%, H 22%, N 17%", "motion": "bends C₃H₂O₂N₃ groups"}, {"frequency_cm-1": 661, "symmetry": "Au (∥ b)", "relative_intensity": 0, "raman_active": false, "kinetic_energy": "N 73%, C 19%", "motion": "bends C₃H₂O₂N₃ groups"}, {"frequency_cm-1": 662, "symmetry": "Bg", "relative_intensity": null, "raman_active": true, "kinetic_energy": "N 73%, C 20%", "motion": "bends C₃H₂O₂N₃ groups"}, {"frequency_cm-1": 676, "symmetry": "Au (∥ b)", "relative_intensity": 0, "raman_active": false, "kinetic_energy": "N 75%, C 18%", "motion": "bends C₃H₂O₂N₃ groups"}, {"frequency_cm-1": 678, "symmetry": "Bg", "relative_intensity": null, "raman_active": true, "kinetic_energy": "N 73%, C 21%", "motion": "bends C₃H₂O₂N₃ groups"}, {"frequency_cm-1": 766, "symmetry": "Bu (⊥ b)", "relative_intensity": 6, "raman_active": false, "kinetic_energy": "N 67%", "motion": "bends C₃H₂O₂N₃ groups"}, {"frequency_cm-1": 768, "symmetry": "Bu (⊥ b)", "relative_intensity": 4, "raman_active": false, "kinetic_energy": "N 67%", "motion": "bends C₃H₂O₂N₃ groups"}, {"frequency_cm-1": 769, "symmetry": "Ag", "relative_intensity": null, "raman_active": true, "kinetic_energy": "N 67%", "motion": "bends C₃H₂O₂N₃ groups"}, {"frequency_cm-1": 770, "symmetry": "Ag", "relative_intensity": null, "raman_active": true, "kinetic_energy": "N 67%", "motion": "bends C₃H₂O₂N₃ groups"}, {"frequency_cm-1": 822, "symmetry": "Ag", "relative_intensity": null, "raman_active": true, "kinetic_energy": "O 61%, N 25%", "motion": "bends C₃H₂O₂N₃ groups"}, {"frequency_cm-1": 822, "symmetry": "Bu (⊥ b)", "relative_intensity": 5, "raman_active": false, "kinetic_energy": "O 61%, N 25%", "motion": "bends C₃H₂O₂N₃ groups"}, {"frequency_cm-1": 827, "symmetry": "Ag", "relative_intensity": null, "raman_active": true, "kinetic_energy": "O 61%, N 26%", "motion": "bends C₃H₂O₂N₃ groups"}, {"frequency_cm-1": 830, "symmetry": "Bu (⊥ b)", "relative_intensity": 7, "raman_active": false, "kinetic_energy": "O 61%, N 25%", "motion": "bends C₃H₂O₂N₃ groups"}, {"frequency_cm-1": 847, "symmetry": "Bg", "relative_intensity": null, "raman_active": true, "kinetic_energy": "H 74%, C 26%", "motion": "bends C₃H₂O₂N₃ groups"}, {"frequency_cm-1": 849, "symmetry": "Au (∥ b)", "relative_intensity": 0, "raman_active": false, "kinetic_energy": "H 74%, C 25%", "motion": "bends C₃H₂O₂N₃ groups"}, {"frequency_cm-1": 862, "symmetry": "Au (∥ b)", "relative_intensity": 0, "raman_active": false, "kinetic_energy": "H 77%, C 23%", "motion": "bends C₃H₂O₂N₃ groups"}, {"frequency_cm-1": 863, "symmetry": "Bg", "relative_intensity": null, "raman_active": true, "kinetic_energy": "H 79%, C 21%", "motion": "bends C₃H₂O₂N₃ groups"}, {"frequency_cm-1": 880, "symmetry": "Bu (⊥ b)", "relative_intensity": 5, "raman_active": false, "kinetic_energy": "H 63%, C 33%", "motion": "bends C₃H₂O₂N₃ groups"}, {"frequency_cm-1": 882, "symmetry": "Ag", "relative_intensity": null, "raman_active": true, "kinetic_energy": "H 64%, C 32%", "motion": "bends C₃H₂O₂N₃ groups"}, {"frequency_cm-1": 893, "symmetry": "Bu (⊥ b)", "relative_intensity": 11, "raman_active": false, "kinetic_energy": "H 66%, C 30%", "motion": "bends C₃H₂O₂N₃ groups"}, {"frequency_cm-1": 895, "symmetry": "Ag", "relative_intensity": null, "raman_active": true, "kinetic_energy": "H 70%, C 27%", "motion": "bends C₃H₂O₂N₃ groups"}, {"frequency_cm-1": 987, "symmetry": "Bg", "relative_intensity": null, "raman_active": true, "kinetic_energy": "N 64%, C 30%", "motion": "bends C₃H₂O₂N₃ groups"}, {"frequency_cm-1": 999, "symmetry": "Au (∥ b)", "relative_intensity": 0, "raman_active": false, "kinetic_energy": "N 64%, C 29%", "motion": "bends C₃H₂O₂N₃ groups"}, {"frequency_cm-1": 1002, "symmetry": "Au (∥ b)", "relative_intensity": 0, "raman_active": false, "kinetic_energy": "N 62%, C 32%", "motion": "bends C₃H₂O₂N₃ groups"}, {"frequency_cm-1": 1008, "symmetry": "Bg", "relative_intensity": null, "raman_active": true, "kinetic_energy": "N 63%, C 30%", "motion": "bends C₃H₂O₂N₃ groups"}, {"frequency_cm-1": 1019, "symmetry": "Ag", "relative_intensity": null, "raman_active": true, "kinetic_energy": "C 69%, H 16%"}, {"frequency_cm-1": 1023, "symmetry": "Bu (⊥ b)", "relative_intensity": 6, "raman_active": false, "kinetic_energy": "C 56%, H 18%, N 17%"}, {"frequency_cm-1": 1025, "symmetry": "Bu (⊥ b)", "relative_intensity": 5, "raman_active": false, "kinetic_energy": "C 65%, N 15%"}, {"frequency_cm-1": 1025, "symmetry": "Ag", "relative_intensity": null, "raman_active": true, "kinetic_energy": "C 55%, H 24%"}, {"frequency_cm-1": 1032, "symmetry": "Bu (⊥ b)", "relative_intensity": 5, "raman_active": false, "kinetic_energy": "N 45%, H 33%, C 20%"}, {"frequency_cm-1": 1032, "symmetry": "Ag", "relative_intensity": null, "raman_active": true, "kinetic_energy": "N 57%, H 19%, C 19%", "motion": "stretches N–N"}, {"frequency_cm-1": 1048, "symmetry": "Ag", "relative_intensity": null, "raman_active": true, "kinetic_energy": "N 63%, H 33%", "motion": "stretches N–N"}, {"frequency_cm-1": 1051, "symmetry": "Bu (⊥ b)", "relative_intensity": 7, "raman_active": false, "kinetic_energy": "N 57%, H 36%", "motion": "stretches N–N"}, {"frequency_cm-1": 1183, "symmetry": "Bg", "relative_intensity": null, "raman_active": true, "kinetic_energy": "H 70%, N 16%", "motion": "bends C₃H₂O₂N₃ groups"}, {"frequency_cm-1": 1188, "symmetry": "Au (∥ b)", "relative_intensity": 2, "raman_active": false, "kinetic_energy": "H 70%, N 16%", "motion": "bends C₃H₂O₂N₃ groups"}, {"frequency_cm-1": 1191, "symmetry": "Ag", "relative_intensity": null, "raman_active": true, "kinetic_energy": "H 38%, N 34%, C 21%"}, {"frequency_cm-1": 1194, "symmetry": "Au (∥ b)", "relative_intensity": 0, "raman_active": false, "kinetic_energy": "H 71%, N 16%", "motion": "bends C₃H₂O₂N₃ groups"}, {"frequency_cm-1": 1196, "symmetry": "Bu (⊥ b)", "relative_intensity": 10, "raman_active": false, "kinetic_energy": "H 39%, N 33%, C 21%"}, {"frequency_cm-1": 1197, "symmetry": "Bg", "relative_intensity": null, "raman_active": true, "kinetic_energy": "H 71%, N 15%", "motion": "bends C₃H₂O₂N₃ groups"}, {"frequency_cm-1": 1198, "symmetry": "Ag", "relative_intensity": null, "raman_active": true, "kinetic_energy": "N 37%, H 37%, C 20%"}, {"frequency_cm-1": 1203, "symmetry": "Bu (⊥ b)", "relative_intensity": 13, "raman_active": false, "kinetic_energy": "N 42%, H 33%, C 20%"}, {"frequency_cm-1": 1297, "symmetry": "Ag", "relative_intensity": null, "raman_active": true, "kinetic_energy": "N 46%, O 30%, C 21%", "motion": "stretches N–O symmetrically"}, {"frequency_cm-1": 1301, "symmetry": "Bu (⊥ b)", "relative_intensity": 100, "raman_active": false, "kinetic_energy": "N 47%, O 29%, C 21%", "motion": "stretches N–O symmetrically"}, {"frequency_cm-1": 1307, "symmetry": "Ag", "relative_intensity": null, "raman_active": true, "kinetic_energy": "N 45%, O 32%, C 21%", "motion": "stretches N–O symmetrically"}, {"frequency_cm-1": 1320, "symmetry": "Bu (⊥ b)", "relative_intensity": 59, "raman_active": false, "kinetic_energy": "N 45%, O 28%, C 25%"}, {"frequency_cm-1": 1424, "symmetry": "Ag", "relative_intensity": null, "raman_active": true, "kinetic_energy": "N 53%, C 38%", "motion": "stretches C–N"}, {"frequency_cm-1": 1425, "symmetry": "Bg", "relative_intensity": null, "raman_active": true, "kinetic_energy": "C 46%, N 41%", "motion": "stretches C–N"}, {"frequency_cm-1": 1425, "symmetry": "Au (∥ b)", "relative_intensity": 35, "raman_active": false, "kinetic_energy": "C 44%, N 37%"}, {"frequency_cm-1": 1429, "symmetry": "Bu (⊥ b)", "relative_intensity": 43, "raman_active": false, "kinetic_energy": "N 54%, C 34%", "motion": "stretches C–N"}, {"frequency_cm-1": 1431, "symmetry": "Bg", "relative_intensity": null, "raman_active": true, "kinetic_energy": "C 50%, N 31%, O 16%"}, {"frequency_cm-1": 1432, "symmetry": "Au (∥ b)", "relative_intensity": 14, "raman_active": false, "kinetic_energy": "C 48%, N 39%", "motion": "stretches C–N"}, {"frequency_cm-1": 1434, "symmetry": "Ag", "relative_intensity": null, "raman_active": true, "kinetic_energy": "N 52%, C 41%", "motion": "stretches C–N"}, {"frequency_cm-1": 1438, "symmetry": "Bu (⊥ b)", "relative_intensity": 27, "raman_active": false, "kinetic_energy": "N 53%, C 40%", "motion": "stretches C–N"}, {"frequency_cm-1": 1446, "symmetry": "Bg", "relative_intensity": null, "raman_active": true, "kinetic_energy": "C 51%, N 37%", "motion": "stretches C–N"}, {"frequency_cm-1": 1450, "symmetry": "Au (∥ b)", "relative_intensity": 1, "raman_active": false, "kinetic_energy": "C 51%, N 39%", "motion": "stretches C–N"}, {"frequency_cm-1": 1454, "symmetry": "Bg", "relative_intensity": null, "raman_active": true, "kinetic_energy": "C 69%, N 17%", "motion": "stretches C–C antisymmetrically"}, {"frequency_cm-1": 1457, "symmetry": "Au (∥ b)", "relative_intensity": 4, "raman_active": false, "kinetic_energy": "C 75%", "motion": "stretches C–C antisymmetrically"}, {"frequency_cm-1": 1488, "symmetry": "Au (∥ b)", "relative_intensity": 78, "raman_active": false, "kinetic_energy": "C 44%, N 41%"}, {"frequency_cm-1": 1490, "symmetry": "Bg", "relative_intensity": null, "raman_active": true, "kinetic_energy": "N 43%, C 41%", "motion": "stretches N–O antisymmetrically"}, {"frequency_cm-1": 1518, "symmetry": "Bu (⊥ b)", "relative_intensity": 36, "raman_active": false, "kinetic_energy": "C 75%, H 17%"}, {"frequency_cm-1": 1520, "symmetry": "Ag", "relative_intensity": null, "raman_active": true, "kinetic_energy": "C 75%, H 17%"}, {"frequency_cm-1": 1524, "symmetry": "Bg", "relative_intensity": null, "raman_active": true, "kinetic_energy": "N 55%, O 22%, C 21%", "motion": "stretches N–O antisymmetrically"}, {"frequency_cm-1": 1529, "symmetry": "Ag", "relative_intensity": null, "raman_active": true, "kinetic_energy": "C 77%, H 16%"}, {"frequency_cm-1": 1529, "symmetry": "Bu (⊥ b)", "relative_intensity": 22, "raman_active": false, "kinetic_energy": "C 77%, H 16%"}, {"frequency_cm-1": 1533, "symmetry": "Au (∥ b)", "relative_intensity": 16, "raman_active": false, "kinetic_energy": "N 59%, O 25%, C 15%", "motion": "stretches N–O antisymmetrically"}, {"frequency_cm-1": 3270, "symmetry": "Au (∥ b)", "relative_intensity": 2, "raman_active": false, "kinetic_energy": "H 91%", "motion": "stretches C–H"}, {"frequency_cm-1": 3273, "symmetry": "Bg", "relative_intensity": null, "raman_active": true, "kinetic_energy": "H 91%", "motion": "stretches C–H"}, {"frequency_cm-1": 3273, "symmetry": "Bu (⊥ b)", "relative_intensity": 2, "raman_active": false, "kinetic_energy": "H 91%", "motion": "stretches C–H"}, {"frequency_cm-1": 3273, "symmetry": "Bg", "relative_intensity": null, "raman_active": true, "kinetic_energy": "H 91%", "motion": "stretches C–H"}, {"frequency_cm-1": 3274, "symmetry": "Au (∥ b)", "relative_intensity": 1, "raman_active": false, "kinetic_energy": "H 91%", "motion": "stretches C–H"}, {"frequency_cm-1": 3275, "symmetry": "Ag", "relative_intensity": null, "raman_active": true, "kinetic_energy": "H 91%", "motion": "stretches C–H"}, {"frequency_cm-1": 3276, "symmetry": "Bu (⊥ b)", "relative_intensity": 0, "raman_active": false, "kinetic_energy": "H 91%", "motion": "stretches C–H"}, {"frequency_cm-1": 3276, "symmetry": "Ag", "relative_intensity": null, "raman_active": true, "kinetic_energy": "H 91%", "motion": "stretches C–H"}]}, "structure": {"cell": {"a": 18.744, "b": 7.639, "c": 7.187, "beta": 107.51}, "sites": [["Cu", "4e", 0.25, 0.25, 0], ["C", "4i", 0.0476, 0, 0.7783], ["C", "4i", 0.3169, 0, 0.5309], ["C", "8j", 0.0943, 0.1457, 0.822], ["C", "8j", 0.1939, 0.354, 0.5917], ["O", "8j", 0.0632, 0.1424, 0.3385], ["O", "8j", 0.1667, 0.3575, 0.1825], ["N", "4i", 0.031, 0, 0.3035], ["N", "4i", 0.3293, 0, 0.7328], ["N", "8j", 0.1645, 0.0895, 0.8876], ["N", "8j", 0.2113, 0.4104, 0.7742], ["H", "8j", 0.0805, 0.2828, 0.8092], ["H", "8j", 0.1879, 0.2173, 0.5536]], "relaxed_in": "r²SCAN+rVV10", "starting_structure": "a measured one from the Crystallography Open Database"}, "ground_state": {"method": "r²SCAN+rVV10", "program": "dft", "energy_above_hull_meV_per_atom": 557, "magnetic_order": "antiferromagnetic"}, "notes_on_the_results": {"notes": ["The Born charges, as means over directions and each element's atoms, are 1.82 for Cu, −0.02 for C, −1.06 for O, 0.30 for N and 0.18 for H. A line's dipole needn't follow from the mean Born charges, since their principal values run from 1.39 to 2.23 for Cu, from −1.95 to 1.19 for C, from −2.28 to −0.33 for O and from −1.32 to 3.43 for N.", "The lowest vibration at Γ, at 12i cm⁻¹, is too near zero to tell whether the crystal would distort."]}, "run_times": {"this_property": ["r²SCAN+rVV10 finite-difference Γ-point phonons with their ground state (42 atoms, 32 k-points, spin-polarised): 54 min on 16 vCPUs (Intel Xeon).", "r²SCAN+rVV10 single point with Berry-phase polarisation, 68 runs (42 atoms, 4×4×4 k-mesh, spin-polarised): 46 s to 3.0 min each on 16 vCPUs, summing to 82 min.", "HSE06 single point (42 atoms, 9 k-points, spin-polarised): 37 s on 16 vCPUs (Intel Xeon).", "HSE06 DFPT permittivity and Born charges with their ground state (42 atoms, 9 k-points, further k-points of its own for the field's response, spin-polarised): 18 min on 32 vCPUs (Intel Xeon).", "Together these used 46 vCPU-hours."]}}